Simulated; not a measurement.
{"subject": "Segregation of Ni to the coincidence interface of Cu(111) with Ta-terminated trigonal Ta2N(0001)", "series": ["Guests at the coincidence interface of Cu(111) with Ta-terminated trigonal Ta2N(0001), in which the guest changes", "Ni at the interfaces of Cu (fcc), in which the other material or the faces that meet changes"], "method": "Plane-wave PAW r²SCAN, at a cutoff of 510 eV, with no spin–orbit coupling, zero-point energy or entropy. The periodic cell has 145 sites and one guest for every 0.72 nm² of the interface, 9.1 Å from its images. Its size is fixed, and its second interface, whose atoms are held, is 14.7 Å away across the Cu. The learned potential PET-MAD proposed forms at the interface from 25 starts. r²SCAN relaxed 6 of those forms, mostly the likeliest to be lowest. The perfect crystal, in a cell of 108 sites, was searched likewise. The starts had the guest both on sites and in holes, and an atom that it replaces goes to the perfect crystal. A guest beside a vacancy wasn't tried, and a large one may lie lower there. Nor was it tried on the sites of the Ta2N or inside that, where it may lie lower. Relaxations ran to 0.015 eV/Å, looser than the program's default, on 6 k-points with a Gaussian smearing of 0.25 eV. Each energy is a single point on 34 k-points, at a smearing of 0.15 eV, with a search for lower electronic states, extrapolated to no smearing. In those the program solves a few k-points and interpolates to the rest, which isn't its default, and the search's trials take a coarser mesh. The other cells' meshes are about as dense. The other methods are such single points on r²SCAN's lowest structures, scaled to their own volume of Cu: PBEsol (480 eV, lengths × 0.9964) and RPBE (480 eV, lengths × 1.0269). Neighbours are an element's atoms up to 1.25 times as far as its nearest. A segregation energy is a form's energy less that of the guest's lowest form in the perfect crystal, so a negative one means that the interface binds it. Whether the guest would dissolve or precipitate isn't tested.", "known_errors": "In our tests on 6 cases at interfaces, twice the area moved the lowest segregation energy by 0.04 eV on average (8% of the mean size, and at most 0.11 eV), and the change in the work of separation by 0.07 eV on average (8% of the mean size, and at most 0.18 eV). Harder searches on other potentials found a form over 0.05 eV lower, in the bulk or at the interface, in none of 20 random cases, and on the faces in 4 of 20. None of those tests had a compound wire or SiO2. ", "lab_check": "Too few measurements could be compared to pass or fail our segregation energies at interfaces. Against the only one, a loosely measured enthalpy at Al's interface with Al₂O₃, r²SCAN bound the guest too weakly, by 57% of the measured size.", "clean_interface": {"method": "r²SCAN", "surface_cells_of_wire_and_partner": [13, 9], "angle_between_their_shortest_lattice_vectors_deg": 13.9, "wire_strain_percent": 0, "partner_principal_strains_percent": [-1.2, -1.2], "wire_thickness_A": 14.7, "partner_thickness_A": 9.8, "wire_atoms_in_a_full_layer": 13, "wire_atoms_added_at_the_interface": 0, "wires_outer_layers": [{"atoms": 13, "spacing_from_the_partners_first_layer_A": 2.23}], "pairs_across_the_interface": {"Cu-N": {"shortest_A": 3.5}, "Cu-Ta": {"shortest_A": 2.48, "within_3.62_A": {"pairs_per_nm2": 51.4, "mean_A": 2.85}}}, "work_of_separation_J_m2": 3.96, "work_of_parting_one_layer_within_the_wire_J_m2": 2.92, "found_by": "learned potentials' searches over translations and the number of the wire's atoms, with the lowest forms relaxed in r²SCAN. The orientation and termination were chosen, and the interface was kept sharp."}, "in_the_perfect_crystal": [{"form": "in place of Cu", "r²SCAN": {"site_without_the_guest": {"neighbours": "12 Cu at a mean 2.53 Å", "Voronoi_volume_A3": 11.4}, "guest_to_neighbours_A": {"Cu": [2.51, 2.51, 2.51, 2.52, 2.52, 2.52, 2.52, 2.52, 2.52, 2.52, 2.52, 2.52]}, "guest_Voronoi_volume_A3": 11.3, "largest_move_of_the_host_A": 0.02, "guest_Bader_charge_e": -0.08}}], "at_the_interface": [{"form": "in place of Cu, 1.1 Å from the plane", "such_places_per_nm2": 4.17, "r²SCAN": {"site_without_the_guest": {"neighbours": "9 Cu at a mean 2.57 Å and 2 Ta at a mean 2.71 Å", "Voronoi_volume_A3": 12.6}, "guest_to_neighbours_A": {"Ta": [2.43, 2.75], "Cu": [2.43, 2.44, 2.45, 2.45, 2.46, 2.53, 2.76, 2.79, 3.04]}, "guest_Voronoi_volume_A3": 12.4, "largest_move_of_the_host_A": 0.06, "guest_Bader_charge_e": -0.38, "segregation_energy_eV": -0.26}}, {"form": "in place of Cu, 1.1 Å from the plane (the roomiest site)", "such_places_per_nm2": 4.17, "r²SCAN": {"site_without_the_guest": {"neighbours": "9 Cu at a mean 2.56 Å and 2 Ta at a mean 2.74 Å", "Voronoi_volume_A3": 12.6}, "guest_to_neighbours_A": {"Cu": [2.41, 2.43, 2.47, 2.48, 2.49, 2.55, 2.58, 2.8, 2.99], "Ta": [2.45, 2.82]}, "guest_Voronoi_volume_A3": 12.5, "largest_move_of_the_host_A": 0.07, "guest_Bader_charge_e": -0.34, "segregation_energy_eV": -0.24}}, {"form": "in place of Cu, 1.0 Å from the plane", "such_places_per_nm2": 4.17, "r²SCAN": {"site_without_the_guest": {"neighbours": "8 Cu at a mean 2.52 Å and 3 Ta at a mean 2.79 Å", "Voronoi_volume_A3": 12.6}, "guest_to_neighbours_A": {"Cu": [2.39, 2.43, 2.52, 2.54, 2.55, 2.57, 2.62, 2.73], "Ta": [2.54, 2.65, 2.92]}, "guest_Voronoi_volume_A3": 12.4, "largest_move_of_the_host_A": 0.06, "guest_Bader_charge_e": -0.41, "segregation_energy_eV": -0.23}}, {"form": "in place of Cu, 1.1 Å from the plane", "such_places_per_nm2": 4.17, "r²SCAN": {"site_without_the_guest": {"neighbours": "8 Cu at a mean 2.52 Å and 3 Ta at a mean 2.82 Å", "Voronoi_volume_A3": 12.5}, "guest_to_neighbours_A": {"Cu": [2.4, 2.41, 2.51, 2.51, 2.54, 2.58, 2.64, 2.7, 2.98], "Ta": [2.53, 2.69, 2.98]}, "guest_Voronoi_volume_A3": 12.4, "largest_move_of_the_host_A": 0.06, "guest_Bader_charge_e": -0.38, "segregation_energy_eV": -0.17}}, {"form": "in place of Cu, 1.5 Å from the plane (the tightest site)", "such_places_per_nm2": 1.39, "r²SCAN": {"site_without_the_guest": {"neighbours": "9 Cu at a mean 2.44 Å and 1 Ta at a mean 2.48 Å", "Voronoi_volume_A3": 11.2}, "guest_to_neighbours_A": {"Ta": [2.38], "Cu": [2.41, 2.41, 2.41, 2.44, 2.45, 2.45, 2.47, 2.47, 2.47]}, "guest_Voronoi_volume_A3": 11.0, "largest_move_of_the_host_A": 0.05, "guest_Bader_charge_e": -0.3, "segregation_energy_eV": -0.13}}, {"form": "in place of Cu, 3.2 Å from the plane", "such_places_per_nm2": 4.17, "r²SCAN": {"site_without_the_guest": {"neighbours": "12 Cu at a mean 2.53 Å", "Voronoi_volume_A3": 11.4}, "guest_to_neighbours_A": {"Cu": [2.46, 2.47, 2.47, 2.49, 2.5, 2.5, 2.51, 2.53, 2.53, 2.53, 2.58, 2.64]}, "guest_Voronoi_volume_A3": 11.3, "largest_move_of_the_host_A": 0.02, "guest_Bader_charge_e": -0.09, "segregation_energy_eV": 0.05}}], "lowest_form": {"segregation_energy_eV": {"r²SCAN": -0.26, "PBEsol": -0.22, "RPBE": -0.23}, "agreement": "The methods agree on the sign. In r²SCAN, PBEsol and RPBE the interface binds the guest. They span 0.04 eV, or 15% of the largest."}, "cohesion": {"method": "The cell is parted between its two materials by 13 Å of vacuum, with a dipole correction, and relaxed. The change in the work of separation is the guest's energy on the faces less that in its lowest form at the interface (Rice and Wang's measure), so a positive one strengthens it and a negative one embrittles it. This is ideal brittle parting, with no plasticity, and it matters only as far as the guest gathers there. r²SCAN relaxed 5 of the potential's forms on the faces. The two materials stay joined at the cell's second interface.", "lab_check": "This sort missed its lab check, of the sign of a guest's effect on adhesion. With the guest in the lowest form that counted on either face, r²SCAN (in some cases r²SCAN+rVV10) had the right sign in 12 of 13 cases where it lowers a measured adhesion, and in 6 of 11 where it raises one (3 of 11 before we found values on oxides' faces unsound, and stopped counting them). With the guest kept on the wire's face those were 9 of 13 and 9 of 11. Most of the measurements are loose, and a bare face can be far more reactive than a real one.", "doubts": ["Some of these results are doubtful; see the notes after them."], "with_the_guest_on_the_face_of_the_wire": {"form": "in place of Cu, 2.0 Å beneath the outermost plane of the face of Cu", "r²SCAN": {"site_without_the_guest": {"neighbours": "12 Cu at a mean 2.52 Å", "Voronoi_volume_A3": 11.3}, "guest_to_neighbours_A": {"Cu": [2.48, 2.48, 2.49, 2.51, 2.52, 2.52, 2.52, 2.52, 2.52, 2.52, 2.52, 2.52]}, "guest_Voronoi_volume_A3": 11.2, "largest_move_of_the_host_A": 0.04, "guest_Bader_charge_e": -0.06, "change_in_work_function_eV": 0.0, "segregation_energy_eV": 0.03}, "change_in_work_of_separation_eV_per_guest": {"r²SCAN": 0.28, "PBEsol": 0.25, "RPBE": 0.25}, "at_this_coverage": {"r²SCAN": {"J_m2": 0.06, "percent_of_the_clean_work": 1.6}}, "agreement": "The methods agree on the sign. In r²SCAN, PBEsol and RPBE it raises the work of this parting, which isn't the easiest. They span 0.03 eV, or 11% of the largest."}, "with_the_guest_on_the_face_of_the_other_material": {"form": "added, 1.8 Å beyond the outermost plane of the face of Ta2N", "r²SCAN": {"guest_to_neighbours_A": {"Ta": [2.44, 2.45, 2.45], "N": [3.03]}, "largest_move_of_the_host_A": 0.06, "guest_Bader_charge_e": -0.63, "change_in_work_function_eV": -0.36, "segregation_energy_eV": -0.12}, "change_in_work_of_separation_eV_per_guest": {"r²SCAN": 0.14, "PBEsol": 0.13}, "at_this_coverage": {"r²SCAN": {"J_m2": 0.03, "percent_of_the_clean_work": 0.8}}}, "notes_on_the_results": {"doubts": ["The clean Cu parts more easily within itself, so this isn't where the joint would break, and its own atoms may also gain by staying on the other face."]}}, "structure": {"about": "The lowest form at the interface, relaxed in r²SCAN, in Å, from the guest outwards. The interface is normal to z.", "cell": [[8.849, 2.19, 0.0], [-6.321, 6.569, 0.0], [0.0, 0.0, 24.458]], "atoms": "Ni 0.00 0.00 0.00; Ta -1.28 -0.08 2.07; Cu 0.93 2.25 -0.05; Cu 0.85 -2.24 -0.48; Cu -1.58 -1.86 -0.15; Cu 2.42 -0.36 -0.15; Cu 0.93 0.67 -2.18; Cu -1.59 1.97 -0.05; Ta 1.66 0.67 2.08; Cu -1.63 0.62 -2.14; Cu -0.42 -1.48 -2.33; Cu -3.04 0.07 -0.08; Ta 0.85 -2.28 2.00; N 0.43 -0.59 3.37; Cu 2.16 -1.56 -2.35; Ta -0.41 2.83 2.14; Cu -0.41 2.84 -2.15; Cu 3.30 1.97 -0.08; Cu -2.96 -1.51 -2.22; Cu 3.41 0.64 -2.22; N -1.67 1.61 3.42; Cu 2.12 2.89 -2.16; Cu 3.25 -2.65 -0.12; Cu -0.68 -4.15 -0.12; Ta -2.11 -3.04 2.10; N 1.28 2.34 3.43; N -2.52 -1.32 3.40; Ta -3.33 2.11 2.10; Cu 0.86 -0.79 -4.32; Cu -0.41 1.38 -4.25; Cu 0.81 -3.75 -2.34; Cu -2.96 2.74 -2.22; Ta 3.83 -1.53 2.10; Cu -1.76 -3.67 -2.22; Cu -1.70 -0.80 -4.31; N 3.36 0.16 3.40; Ta -4.21 -0.82 2.14; Cu 4.81 -0.07 -0.08; Ta 0.01 1.12 4.68; Cu -4.23 0.62 -2.22; N -0.40 -3.49 3.38; Cu 2.12 1.39 -4.27; Cu -4.61 2.01 -0.15; N 2.52 -2.75 3.38; Ta -0.83 -1.79 4.66; Ta 2.11 -1.06 4.66; Cu -0.43 -3.00 -4.32; Cu 4.59 -1.56 -2.16; Cu -2.93 1.36 -4.28; Ta -2.94 0.40 4.68; Cu 3.39 -0.80 -4.32; Cu 0.84 3.57 -4.26; Cu 2.13 -3.02 -4.33; Cu -1.68 3.56 -4.26; N -4.62 0.90 3.40; Ta 2.96 1.86 4.68; Cu -4.21 -0.81 -4.30; Ta -2.10 3.32 4.68; Cu 5.75 -2.27 -0.05; Ta 0.86 4.05 4.68; Cu -0.42 -0.07 -6.36; Cu 2.11 -0.08 -6.36; Cu 0.84 2.11 -6.35; N 5.48 -2.03 3.43; Ta -6.31 1.34 2.10; Cu 0.85 -2.27 -6.36; Cu -1.67 2.11 -6.36; Ta 5.06 -0.33 4.69; Cu -1.68 -2.28 -6.36; Cu -2.94 -0.08 -6.36; Cu -5.47 1.36 -4.31; Ta -1.25 -0.10 7.03; Ta 1.71 0.63 7.04; Cu 5.89 -0.81 -4.29; Ta -5.04 2.59 4.66; Ta 0.86 -2.29 7.03; Cu 3.37 2.10 -6.36; Cu 3.39 -2.28 -6.36; Ta -0.41 2.83 7.03; Cu 4.65 -0.09 -6.36; Cu -4.20 2.11 -6.36; Ta -2.09 -3.01 7.04; Ta -3.36 2.09 7.04; Ta 3.81 -1.55 7.04; Ta -4.20 -0.83 7.06; N 0.44 -0.57 8.30; Cu 0.86 0.65 -8.45; Cu -0.39 -1.55 -8.42; N -1.67 1.61 8.29; Cu -1.66 0.65 -8.43; N 1.28 2.34 8.29; N -2.52 -1.29 8.34; Cu 2.11 -1.56 -8.42; Cu -0.41 2.83 -8.47; Cu 5.91 -2.28 -6.36; N 3.41 0.15 8.34; N -0.41 -3.50 8.30; Cu -2.93 -1.55 -8.40; Cu 3.37 0.64 -8.40; N 2.55 -2.78 8.30; Cu 2.11 2.85 -8.43; Cu 0.85 -3.72 -8.42; Cu -2.94 2.83 -8.45; Cu -1.68 -3.73 -8.45; Cu -4.20 0.66 -8.40; Cu -6.74 2.10 -6.36; Ta -6.30 1.36 7.03; N -4.63 0.86 8.34; Ta 0.01 1.13 9.60; Cu 4.64 -1.56 -8.43; Ta -0.82 -1.79 9.60; Ta 2.12 -1.08 9.60; Ta -2.93 0.45 9.65; N 5.49 -2.03 8.29; Ta 2.91 1.83 9.65; Ta -2.08 3.32 9.60; Ta 0.85 4.03 9.60; Cu 0.87 -0.82 -10.53; Cu -1.63 -0.86 -10.44; Cu -0.35 1.36 -10.56; Cu 2.14 1.43 -10.49; Ta 5.12 -0.37 9.65; Cu -0.41 -2.99 -10.53; Cu -2.89 1.32 -10.49; Cu 3.32 -0.83 -10.44; Ta -5.05 2.59 9.60; Cu 2.11 -3.01 -10.53; Cu 0.84 3.62 -10.57; Cu -4.20 -0.82 -10.37; Cu -1.71 3.52 -10.57; Cu -0.44 -0.24 11.82; Cu -5.44 1.44 -10.44; Cu 0.86 -2.28 11.78; Cu 2.01 0.12 11.86; Cu 0.95 2.28 11.78; Cu 5.85 -0.83 -10.49; Cu -1.56 1.93 11.78; Cu -1.80 -2.49 11.86; Cu -2.88 -0.33 12.03; Cu 3.27 -2.18 11.82; Cu -3.95 2.09 11.86; Cu 4.42 -0.02 12.03; Cu -5.28 0.07 12.03; Cu 5.71 -2.30 11.78; Cu -6.58 2.14 11.82"}, "run_times": ["relaxations with the learned potential PET-MAD, which propose the guest's sites, 3 runs (108 to 145 atoms): 90 to 340 s each on 16 vCPUs (AMD EPYC, Intel Xeon).", "r²SCAN relaxation, 3 runs (108 atoms): 95 to 361 s each on 8 vCPUs (AMD EPYC).", "r²SCAN relaxation, in which at least one calculation stopped for want of memory, 2 runs: 332 to 472 s each on 8 vCPUs (AMD EPYC).", "r²SCAN relaxation, 3 runs (109 to 145 atoms): 11 to 30 s each on one H200.", "r²SCAN single point, with a search for lower electronic states, in the DFT code, 2 runs (108 to 145 atoms): 36 to 105 s each on one H200.", "r²SCAN single point, with a search for lower electronic states, in the DFT code, 2 runs (108 to 145 atoms): 453 to 1,679 s each on 16 vCPUs (AMD EPYC).", "PBEsol stresses of the perfect crystal, for its lattice, in the DFT code (1 atoms): 4 s on 16 vCPUs (AMD EPYC).", "PBEsol single point, with a search for lower electronic states, in the DFT code, 2 runs (108 to 145 atoms): 582 to 1,084 s each on 16 vCPUs (AMD EPYC, Intel Xeon).", "PBEsol single point, with a search for lower electronic states, in the DFT code, 2 runs (108 to 145 atoms): 22 to 41 s each on one H200.", "RPBE stresses of the perfect crystal, for its lattice, in the DFT code (1 atoms): 5 s on 16 vCPUs (AMD EPYC).", "RPBE single point, with a search for lower electronic states, in the DFT code, 2 runs (108 to 145 atoms): 741 to 978 s each on 16 vCPUs (AMD EPYC).", "RPBE single point, with a search for lower electronic states, in the DFT code, 5 runs (108 to 146 atoms): 30 to 53 s each on one H100.", "r²SCAN relaxation, 4 runs (145 atoms): 357 to 1,346 s each on 16 vCPUs (AMD EPYC, AMD EPYC 9755, Intel Xeon, Intel Xeon 6975P-C).", "r²SCAN relaxation, in which at least one calculation stopped for want of memory, 3 runs: 874 to 1,157 s each on 16 vCPUs (Intel Xeon 6975P-C).", "r²SCAN relaxation, 3 runs (145 atoms): 392 to 937 s each on 32 vCPUs (AMD EPYC, Intel Xeon).", "r²SCAN single point, with a search for lower electronic states, in the DFT code, 10 runs (145 to 146 atoms): 46 to 87 s each on one H100.", "PBEsol single point, with a search for lower electronic states, in the DFT code, 4 runs (145 to 146 atoms): 35 to 56 s each on one H100.", "r²SCAN relaxation, 6 runs (145 to 146 atoms): 22 to 65 s each on one H100.", "RPBE single point, with a search for lower electronic states, in the DFT code (145 atoms): 56 s on one H200."]}